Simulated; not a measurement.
{"formula": "Sr2Cu2FeAlO7", "space_group": "Ima2", "property": "altermagnetism and spin splitting", "method": {"name": "r²SCAN+U (U = 3 eV on Cu and 2.5 eV on Fe)", "program": "dft", "known_error": "Its classing of a given order agreed with a second analysis for all 137 antiferromagnets in our tests, and r²SCAN overstated the largest splitting by 40% in the one metal that we set against photoemission (Yang et al., arXiv:2405.12575)."}, "notes": ["In the calculated order, spins are opposed in all of the Cu–Cu pairs at 2.74 Å and in all of the Fe–Fe pairs at 3.30 Å. The real crystal's pattern can be another.", "The remaining notes are on the crystal's structure and ground state.", "In our tests on ten oxides and oxychlorides of divalent Cu, the gap in r²SCAN with a U missed measured ones by 0.4 eV on average, and was from 1.0 too narrow to 0.4 too wide.", "r²SCAN+U can choose the wrong magnetic order, or give one to a crystal that really has none.", "Where Cu is beyond divalent, the gap and the moments can be false: r²SCAN with a U gave both to LaCuO₃, whose films are paramagnetic metals (Wang et al., arXiv:2504.07369, 2025)."], "caution": "The crystal's structure or ground state is in some doubt; see the notes after the results.", "values": {"is_altermagnet": true, "largest_spin_moment_within_a_sphere_μB": 3.7, "wave_type": "d", "mean_splitting_in_the_top_1_eV_of_filled_states_eV": 0.023, "mean_splitting_in_the_bottom_1_eV_of_empty_states_eV": 0.011, "largest_splitting_in_those_filled_states_eV": 0.126, "is_clearly_below_other_sorts_of_order": true, "best_other_order_less_best_altermagnet_meV_per_magnetic_atom": 2.1}, "structure": {"cell": {"a": 22.808, "b": 5.348, "c": 5.278}, "sites": [["Sr", "8c", 0.1482, 0.0121, 0], ["Cu", "8c", 0.0601, 0.5008, 0.0074], ["Fe", "4b", 0.25, 0.565, 0.9564], ["Al", "4a", 0, 0, 0.0065], ["O", "4b", 0.25, 0.6077, 0.5985], ["O", "8c", 0.0536, 0.1784, 0.1858], ["O", "8c", 0.0546, 0.677, 0.331], ["O", "8c", 0.1719, 0.0299, 0.5172]], "relaxed_in": "r²SCAN+U (U = 3 eV on Cu and 2.5 eV on Fe)", "starting_structure": "a calculated one from the Materials Project"}, "ground_state": {"method": "r²SCAN+U", "program": "dft", "energy_above_hull_meV_per_atom": 81, "magnetic_order": "antiferromagnetic"}, "notes_on_the_results": {"notes": ["It is an altermagnet, of d-wave type. No translation or inversion takes one spin's atoms to the other's, but a twofold rotation does. So the two spins' bands are split, with a sign that changes across two surfaces through Γ. Of the orders that were searched, the best that isn't an altermagnet lies 2.1 meV per Cu or Fe atom higher. That compares the best order of each sort on the structure and k-points of the search's rougher runs, and so leaves out what each gains by relaxing. An order that alternates from cell to cell is no altermagnet. For each of the 4 distinct ways to double the cell, the one that is most like this order was also run, with no atom moved from this order's own relaxed structure. The lowest of those, which alternates across the (100) planes, lies 2.2 meV per Cu or Fe atom higher. The energy that is given for the best other order counts the lowest of the doubled cells too.", "The splittings leave out spin–orbit coupling, and are between each band and the same band of the other spin at its k-point. A mean splitting is over a mesh of 251 k-points that is skewed to keep off the planes where symmetry allows no splitting. The largest splitting found in the top 1 eV of the filled states is 0.13 eV, between −0.38 and −0.26 eV from the valence top, at a point near k = (0.89, 0.35, 0.14). Bands are paired in order of energy, which understates a splitting where they cross. Here k is in the reciprocal axes of the conventional cell.", "The remaining notes are on the crystal's structure and ground state.", "The crystal's relaxation began in space group C2 with 26 atoms in the primitive cell, and ended within 0.03 Å of the higher symmetry of space group Ima2.", "In rougher runs, whose k-points may differ, another magnetic order lies only 2.1 meV per Cu or Fe atom above the one that is given, and has a gap in r²SCAN+U that is about 0.3 eV narrower."]}, "run_times": {"this_property": ["r²SCAN+U single point with band energies (26 atoms, 128 k-points, bands at 125 k-points, spin-polarised): 3.9 min on 16 vCPUs (AMD EPYC).", "r²SCAN+U single point, 5 runs (spin-polarised): from 41 s (26 atoms, 72 k-points) to 72 s (52 atoms, 36 k-points) on 16 vCPUs (AMD EPYC), summing to 4.5 min.", "Together these used 2.2 vCPU-hours."]}}